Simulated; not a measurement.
{"formula": "TiAl5", "space_group": "Cmmm", "property": "Bader charges", "method": {"name": "r²SCAN, with Bader's analysis of the density", "program": "our DFT code", "known_error": "In our tests on over 100 crystals, our DFT code's and VASP's mean charges of an element differed by 0.01 e in the median, and by about 0.3 e at most, in perchlorates, where our DFT code's match a calculation with all the electrons."}, "notes": ["Sites are numbered by element in the order of the structure's list, and are given only where an element's atoms differ by 0.05 e or more.", "A Bader charge is not an oxidation state: in a salt it's usually smaller, and in an alloy it also counts how the atoms share the space.", "Our own script averages the atoms' charges, and gives any maximum of the density on a bond between two like atoms of a non-metal or metalloid to those atoms.", "Electrons between the atoms, as in an electride, count as an atom's unless the density has a maximum there."], "values": {"mean_charges_e": {"Ti": 0.89, "Al": -0.18}, "charges_of_unlike_sites_e": {"Al1": -0.25, "Al2": -0.21, "Al3": -0.11}, "mean_basin_volumes_Å3": {"Ti": 12.2, "Al": 16.5}}, "structure": {"cell": {"a": 3.926, "b": 12.458, "c": 3.871}, "sites": [["Ti", "2a", 0, 0, 0], ["Al", "2c", 0.5, 0, 0.5], ["Al", "4i", 0, 0.3382, 0], ["Al", "4j", 0, 0.1675, 0.5]], "relaxed_in": "r²SCAN", "starting_structure": "a calculated one from the Alexandria database"}, "ground_state": {"method": "r²SCAN", "program": "our DFT code", "energy_above_hull_meV_per_atom": 79, "magnetic_order": "none"}, "run_times": {"this_property": ["Our DFT code, r²SCAN single point with Bader charges (6 atoms, 972 k-points): 16 s on 4 vCPUs (AMD EPYC)."]}}